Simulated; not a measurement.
{"formula": "C8H7ClN2", "space_group": "C2/c", "property": "band gap", "method": {"name": "HSE06, without phonons or spin–orbit coupling, but for the values that name the coupling", "program": "dft", "known_error": "In our tests on crystals of molecules or rare-gas atoms, HSE06's gap was 2 to 4.6 eV narrower than our G₀W₀'s and 3.8 narrower than one measured band gap, though 0.3 above one edge of absorption."}, "notes": ["Coordinates of k are in the reciprocal axes of the conventional cell."], "structure": {"cell": {"a": 16.863, "b": 5.919, "c": 15.58, "beta": 101.09}, "sites": [["C", "8f", 0.048, 0.1648, 0.3925], ["C", "8f", 0.1072, 0.4926, 0.9573], ["C", "8f", 0.1635, 0.309, 0.6618], ["C", "8f", 0.1737, 0.107, 0.62], ["C", "8f", 0.1907, 0.2781, 0.3884], ["C", "8f", 0.2024, 0.074, 0.3476], ["C", "8f", 0.2243, 0.4695, 0.6773], ["C", "8f", 0.2467, 0.0637, 0.5949], ["H", "8f", -0.0028, 0.2367, 0.4169], ["H", "8f", 0.0314, 0.1424, 0.3218], ["H", "8f", 0.0644, 0.0025, 0.4241], ["H", "8f", 0.1259, 0.0173, 0.1067], ["H", "8f", 0.1551, 0.0521, 0.8351], ["H", "8f", 0.2149, 0.372, 0.2085], ["H", "8f", 0.2455, 0.4058, 0.9378], ["N", "8f", 0.1003, 0.3298, 0.997], ["N", "8f", 0.116, 0.323, 0.4128], ["Cl", "8f", 0.0728, 0.3595, 0.6961]], "relaxed_in": "r²SCAN+rVV10", "starting_structure": "a measured one from the Crystallography Open Database"}, "values": {"band_gap_eV": 4.3, "gap_type": "direct", "valence_top_at": "zone-boundary point k = (1, 0, 0)", "conduction_bottom_at": "zone-boundary point k = (1, 0, 0)", "least_direct_gap_eV": 4.3, "band_gap_with_spin_orbit_eV": 4.3}, "ground_state": {"method": "r²SCAN+rVV10", "program": "dft", "energy_above_hull_meV_per_atom": 330, "band_gap_eV": 3.47, "magnetic_order": "none"}, "notes_on_the_results": {"notes": ["Spin–orbit coupling doesn't change the gap in r²SCAN on this structure, and so is taken not to change HSE06's.", "The remaining notes are on the crystal's structure and ground state.", "Its volume ends 8% smaller than in the measured structure from which it began. The calculation leaves out thermal and zero-point expansion."]}, "run_times": {"this_property": ["HSE06 single point with band energies (72 atoms, 12 k-points, bands at 3 k-points): 25 s on 32 vCPUs (AMD EPYC).", "r²SCAN single point, 2 runs (72 atoms): 4 s (16 k-points) and 32 s (60 k-points) on 16 vCPUs.", "r²SCAN single point with band energies, 2 runs (72 atoms, 16 k-points): 8 s (bands at 5 k-points) and 18 s (bands at 38 k-points) on 16 vCPUs (AMD EPYC).", "r²SCAN+SOC single point with band energies (72 atoms, 16 k-points, with a search for the band edges over many further k-points): 21 s on 16 vCPUs (AMD EPYC).", "Together these used 35 vCPU-minutes.", "Of these, the runs added for a study of the band edges with spin–orbit coupling (methods run: r²SCAN, r²SCAN+SOC) used 22 vCPU-minutes.", "A calculation may also rest on runs that weren't added for it."]}}